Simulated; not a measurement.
{"formula": "CuBr", "space_group": "F-43m", "property": "the elastic constants, and the bulk, shear and Young's moduli", "method": {"name": "small strains, starting from the crystal as relaxed in vdW-DF2", "program": "VASP 6.6.1", "run_in": "vdW-DF2", "as_run": ["VASP strained the relaxed crystal, in vdW-DF2."], "in_general": "The cell is strained slightly along each independent direction, its atoms are relaxed, and the elastic constants are read from the stresses, in the ground state's own method and magnetic order. The moduli are Hill's means for a dense polycrystal at 0 K. They say how a perfect crystal gives at first, and nothing of when it yields or breaks. Our DFT code, VASP or ABINIT gives the forces and stresses, and our own scripts fit the constants to them. Outside our DFT code they also relax the atoms, and they correct VASP's stress for its cutoff."}, "notes": ["VASP strained the relaxed crystal, in vdW-DF2."], "structure": {"cell": {"a": 5.934}, "sites": [["Cu", "4a", 0, 0, 0], ["Br", "4c", 0.25, 0.25, 0.25]], "relaxed_in": "vdW-DF2", "starting_structure": "a measured one from the Crystallography Open Database"}, "values": {"bulk_modulus_in_GPa": 35, "shear_modulus_in_GPa": 9, "Young's_modulus_in_GPa": 25}, "notes_on_the_results": {"notes": ["Elastic constants in GPa (atoms relaxed under strains of about 1%): C₁₁ = 41.1, C₁₂ = 31.3, C₄₄ = 13.6.", "A polycrystal, by Hill's mean: bulk modulus 34.6 GPa, shear modulus 9.0 GPa, Young's modulus 24.9 GPa, Poisson's ratio 0.38."]}, "run_times": {"this_calculation": ["The learned potential PET-OMat, finite-difference Hessian to precondition DFT's relaxation, 2 runs (2 atoms): 8 s each on 4 vCPUs (AMD EPYC).", "VASP, vdW-DF2 relaxation in a fixed cell for the elastic constants, 2 runs (2 atoms, 20×20×20 k-mesh, 3 steps): 5.8 to 6.0 min each on 16 vCPUs (AMD EPYC).", "Together these used 3.2 vCPU-hours."]}}